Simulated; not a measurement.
{"formula": "Li2B10H10", "space_group": "P6_422", "property": "orbital make-up of the electronic states", "method": {"name": "r²SCAN, with Löwdin's projections of the states", "program": "our DFT code", "known_error": "In our tests on 61 crystals, our DFT code and VASP agreed within 0.05 eV on a centre and 1 point on a share nine times in ten, but another choice of orbitals often changes a share by 10 to 60% of itself, and typically moves a centre by 0.1 eV, or by 0.3 for an early metal's d and 0.7 for a metal's p."}, "notes": ["Our DFT code projects the states on free atoms' orbitals, made orthogonal by Löwdin's method, and our own script averages over energy, so counts and shares are approximate.", "A shell's centre is the mean energy of the middle 80% of its filled states, over all its element's atoms, and its marks are the means around their 10% and 90% points. Its count includes its share of the bonds, so a formally empty shell has one too.", "Energies are from the valence-band top, and states are counted down to −12 eV, or −17 for B 2p. A shell may have gaps between its marks, so its centre is a mean and needn't be a level. Weight in a distant band can pull a mark far out, and the centre too.", "The shares of the highest filled and the lowest empty state are means over any states that are degenerate with them. Those within 0.3 eV can differ, since a flatter band nearby can outweigh that state.", "The rest of the states lies in shells that aren't named, such as most elements' outer s, or in no orbital, as between the atoms. Most metals' empty p shells aren't projected on, so their neighbours' counts and shares take in part of that weight.", "The remaining notes are on the crystal's structure and ground state.", "The gap in r²SCAN is typically 20 to 30% too narrow, by our tests."], "structure": {"cell": {"a": 7.033, "c": 14.694}, "sites": [["Li", "6f", 0.5, 0, 0.2446], ["B", "6i", 0.3486, 0.6972, 0], ["B", "12k", 0.1215, 0.4902, 0.2517], ["B", "12k", 0.1245, 0.3925, 0.3668], ["H", "6i", 0.2504, 0.5008, 0], ["H", "12k", 0.0886, 0.2711, 0.6033], ["H", "12k", 0.1931, 0.4626, 0.1823]], "relaxed_in": "r²SCAN", "starting_structure": "a measured one, of the deuterated compound, from the Crystallography Open Database"}, "values": {"filled_shells": {"B 2p": {"electrons_per_atom": 2.5, "centre_eV": -2.95, "lower_mark_eV": -8.7, "upper_mark_eV": -0.2}, "H 1s": {"electrons_per_atom": 1.0, "centre_eV": -3.5, "lower_mark_eV": -6.4, "upper_mark_eV": -1.2}}, "shares_within_0.3_eV_of_the_valence_band_top_percent": {"B 2p": 96, "H 1s": 3, "the rest": 1}, "shares_within_0.3_eV_of_the_conduction_band_bottom_percent": {"B 2p": 82, "H 1s": 6, "the rest": 12}, "shares_of_the_highest_filled_state_percent": {"B 2p": 97, "H 1s": 2, "the rest": 1}, "shares_of_the_lowest_empty_state_percent": {"B 2p": 79, "H 1s": 9, "the rest": 12}}, "ground_state": {"method": "r²SCAN", "program": "our DFT code", "energy_above_hull_meV_per_atom": 63, "magnetic_order": "none"}, "run_times": {"this_property": ["Our DFT code, r²SCAN single point with density of states (66 atoms, 48 k-points, 324-point k-mesh for the density of states): 63 s on 16 vCPUs (AMD EPYC)."]}}